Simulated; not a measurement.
{"formula": "LiH2C5O4", "space_group": "P-1", "property": "Seebeck coefficient against doping and temperature", "of": {"carriers": "holes"}, "method": {"name": "Boltzmann equation at a constant relaxation time, on r²SCAN's bands with spin–orbit coupling", "program": "The DFT code and BoltzTraP2 26.3.1", "known_error": "In our only tests with gaps over 1 eV in r²SCAN, on three oxides and TiCoSb, whose gaps reach 2.2 eV, it fell short of all 14 measured coefficients, typically by a third."}, "notes": ["BoltzTraP2 interpolated the bands from 86 k-points that symmetry leaves distinct, and misses further points near the edges by about 1 meV.", "Each mass is that of one parabolic band with as many holes and the same conductivity or Seebeck coefficient.", "The values without an axis are for grains of all orientations side by side. In so low a symmetry the axes are the conductivity's principal ones, which are found anew at each doping and temperature.", "While one sign of carrier conducts, the coefficient depends on how the relaxation time changes with energy, and not on its length. The second set of values has scattering in proportion to the density of states, which in doped crystals missed measurements by more, nearly always falling short, and sometimes had the wrong sign.", "The highest power factor is sought among the dopings of 10¹⁷ to 10²¹ per cm³ that give the coefficient the carriers' own sign, and leave the Fermi level within 0.5 eV of the gap.", "Doping only moves the Fermi level in the static crystal's bands, which is crude at 10²¹ per cm³. Phonon drag and polarons are left out, and whether the crystal can be so doped or so heated isn't calculated.", "The remaining notes are on the crystal's structure and ground state.", "The gap in r²SCAN is typically 20 to 30% too narrow, by our tests."], "caution": "Some of these results are doubtful; see the notes after them.", "values": {"net_doping_per_cm3": [1e+18, 1e+19, 1e+20, 1e+21], "seebeck_coefficient_microvolt_per_K": {"300 K": [713, 514, 318, 130], "600 K": [765, 566, 368, 167], "900 K": [790, 592, 393, 192]}, "seebeck_coefficient_with_scattering_by_density_of_states_microvolt_per_K": {"300 K": [656, 458, 264, 103], "600 K": [744, 545, 348, 156], "900 K": [777, 579, 381, 182]}, "seebeck_coefficient_by_axis_microvolt_per_K": {"best conducting": {"300 K": [727, 529, 332, 143], "600 K": [771, 573, 374, 171], "900 K": [789, 590, 391, 188]}, "second": {"300 K": [691, 493, 296, 105], "600 K": [750, 552, 354, 156], "900 K": [785, 587, 389, 191]}, "third": {"300 K": [693, 495, 298, 111], "600 K": [764, 566, 368, 174], "900 K": [819, 620, 422, 230]}}, "conductivity_over_relaxation_time_1e18_per_ohm_m_s": {"300 K": [0.0038, 0.038, 0.37, 3.0], "600 K": [0.0025, 0.025, 0.24, 2.1], "900 K": [0.0018, 0.018, 0.18, 1.6]}, "conductivity_over_relaxation_time_by_axis_1e18_per_ohm_m_s": {"best conducting": {"300 K": [0.0066, 0.066, 0.65, 5.8], "600 K": [0.0048, 0.047, 0.47, 4.3], "900 K": [0.0035, 0.035, 0.34, 3.1]}, "second": {"300 K": [0.0037, 0.037, 0.36, 2.6], "600 K": [0.0021, 0.021, 0.2, 1.7], "900 K": [0.0014, 0.014, 0.14, 1.3]}, "third": {"300 K": [0.00092, 0.0092, 0.088, 0.65], "600 K": [0.00054, 0.0054, 0.053, 0.45], "900 K": [0.00042, 0.0042, 0.041, 0.38]}}, "fermi_level_below_the_valence_band_top_eV": {"300 K": [-0.16, -0.1, -0.04, 0.04], "600 K": [-0.37, -0.25, -0.13, 0.0], "900 K": [-0.6, -0.42, -0.24, -0.05]}, "conductivity_mass_in_electron_masses": {"300 K": [7.5, 7.5, 7.7, 9.3], "600 K": [11, 11, 12, 13], "900 K": [16, 16, 16, 18]}, "seebeck_mass_in_electron_masses": {"300 K": [5.5, 5.5, 5.4, 5.0], "600 K": [4.1, 4.1, 4.0, 3.6], "900 K": [3.3, 3.3, 3.3, 3.0]}, "highest_power_factor_over_relaxation_time_1e10_W_per_m_K2_s": {"300 K": 5.7, "600 K": 6.2, "900 K": 5.9}, "doping_at_that_power_factor_per_cm3": {"300 K": 5e+20, "600 K": 7e+20, "900 K": 9e+20}, "seebeck_coefficient_at_that_power_factor_microvolt_per_K": {"300 K": 182, "600 K": 195, "900 K": 199}, "gap_of_these_bands_eV": 3.33}, "structure": {"cell": {"a": 5.067, "b": 7.146, "c": 7.271, "alpha": 83.01, "beta": 75.9, "gamma": 81.79}, "sites": [["Li", "2i", 0.2494, 0.0308, 0.387], ["H", "2i", 0.1775, 0.1654, 0.0439], ["H", "2i", 0.3523, 0.4382, 0.3339], ["C", "2i", 0.0985, 0.3135, 0.0262], ["C", "2i", 0.1472, 0.6208, 0.8538], ["C", "2i", 0.2501, 0.4278, 0.8815], ["C", "2i", 0.2762, 0.7684, 0.7056], ["C", "2i", 0.4934, 0.6768, 0.2317], ["O", "2i", 0.1217, 0.8976, 0.6405], ["O", "2i", 0.2997, 0.5827, 0.3378], ["O", "2i", 0.4643, 0.2412, 0.3427], ["O", "2i", 0.467, 0.8507, 0.2205]], "relaxed_in": "r²SCAN", "starting_structure": "a measured one from the Crystallography Open Database"}, "ground_state": {"method": "r²SCAN", "program": "dft", "energy_above_hull_meV_per_atom": 135, "magnetic_order": "none"}, "notes_on_the_results": {"notes": ["The holes are so heavy that they may hop rather than move in bands, which the calculation assumes.", "The bands have a gap of 3.33 eV, against a gap of 3.33 eV without spin–orbit coupling.", "Within 0.3 eV of their top, the valence bands have maxima at the zone-boundary point k = (0.5, 0, 0.5) (one valley) and at the zone-boundary point k = (0.5, 0.5, 0) (one valley, 0.25 eV lower). Here k is in the reciprocal axes of the conventional cell. Valleys with a barrier of under 15 meV between them count as one."]}, "run_times": {"this_property": ["r²SCAN+SOC single point with band energies, 2 runs (24 atoms, 40 k-points): 28 s (bands at 86 k-points) and 32 s (bands at 40 k-points) on 16 vCPUs (Intel Xeon).", "BoltzTraP2, band interpolation and Boltzmann transport (24 atoms, 11 bands, 86 irreducible k-points): 4 s on 4 vCPUs (Intel Xeon).", "BoltzTraP2, band interpolation and search for valleys (24 atoms, 11 bands, 86 irreducible k-points): 2 s on 4 vCPUs (Intel Xeon).", "Together these used 16 vCPU-minutes."]}}